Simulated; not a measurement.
{"formula": "KAlSi3O8", "space_group": "P-1", "property": "electronic permittivity and Born charges", "method": {"name": "HSE06 perturbation theory, with the ions held, on the structure from r²SCAN", "program": "dft", "known_error": "In our tests of HSE06 on 19 crystals without moments, the electronic permittivity was typically 2% from the measured one, and at worst 35% too low."}, "notes": ["The indices and the reflectance, at normal incidence, hold well below the gap and above the vibrations, and the polarisability is by Clausius and Mossotti's relation. A single permittivity is a mean over directions, and the single index and the reflectance follow from the mean electronic permittivity. The principal indices are listed lowest first, and the birefringence is their spread.", "Tensors have x along a and y in the plane of a and b, and a Born tensor is that of the atom at its site's listed position, with a row for each direction of the field. An element's sites are numbered in the structure's order.", "The structure's stability wasn't tested in HSE06.", "The remaining notes are on the crystal's structure and ground state.", "The gap in r²SCAN is typically 20 to 30% too narrow, by our tests."], "values": {"electronic_permittivity": 2.27, "refractive_index": 1.51, "principal_refractive_indices": [1.503, 1.506, 1.51], "birefringence": 0.008, "reflectance_below_the_gap": 0.041, "electronic_polarisability_Å3_per_formula_unit": 12.9, "electronic_permittivity_tensor": [[2.27, 0, 0], [0, 2.28, 0], [0, 0, 2.26]], "born_charges_e": [{"site": "K", "mean": 1.21, "tensor": [[1.19, -0.03, -0.02], [-0.03, 1.25, 0], [-0.02, 0.02, 1.21]]}, {"site": "Al", "mean": 2.68, "tensor": [[2.92, 0.11, -0.02], [0.11, 2.35, 0.06], [0.01, -0.15, 2.78]]}, {"site": "Si1", "mean": 3.2, "tensor": [[3.42, -0.16, 0.07], [-0.04, 3.29, 0.15], [0.07, 0.38, 2.9]]}, {"site": "Si2", "mean": 3.17, "tensor": [[2.99, 0.05, 0.01], [-0.09, 3.42, -0.21], [0.1, -0.1, 3.11]]}, {"site": "Si3", "mean": 3.15, "tensor": [[2.94, -0.01, 0], [0.01, 3.28, -0.04], [-0.15, -0.21, 3.23]]}, {"site": "O1", "mean": -1.7, "tensor": [[-2.61, -0.08, -0.05], [-0.12, -1.29, 0.02], [-0.11, 0.01, -1.21]]}, {"site": "O2", "mean": -1.67, "tensor": [[-1.88, 0.12, 0.62], [0.12, -1.2, -0.12], [0.56, -0.12, -1.93]]}, {"site": "O3", "mean": -1.73, "tensor": [[-1.9, 0.64, 0.58], [0.66, -1.74, -0.61], [0.59, -0.58, -1.55]]}, {"site": "O4", "mean": -1.64, "tensor": [[-1.15, -0.02, -0.06], [-0.01, -1.53, 0.32], [-0.07, 0.4, -2.26]]}, {"site": "O5", "mean": -1.65, "tensor": [[-1.09, 0.03, 0], [0, -2.63, -0.01], [0.01, -0.07, -1.23]]}, {"site": "O6", "mean": -1.72, "tensor": [[-1.04, -0.06, 0], [-0.09, -2.38, 0.71], [0.03, 0.68, -1.74]]}, {"site": "O7", "mean": -1.64, "tensor": [[-1.89, -0.42, -0.41], [-0.41, -1.64, -0.27], [-0.3, -0.17, -1.39]]}, {"site": "O8", "mean": -1.67, "tensor": [[-1.89, -0.15, -0.72], [-0.12, -1.17, -0.02], [-0.72, -0.1, -1.94]]}]}, "measured": ["Measured: refractive index 1.526 (microcline, at 589 nm, single tabulated index).", "Measured: refractive index 1.525 (microcline, at 589 nm).", "Measured: size of the birefringence 0.008 (microcline, at 589 nm, approximate value).", "Measured: size of the birefringence 0.007 (microcline, at 589 nm).", "Measured: size of the birefringence 0.008 (microcline, natural gem)."], "structure": {"cell": {"a": 7.244, "b": 7.635, "c": 7.938, "alpha": 113.02, "beta": 104.31, "gamma": 103.66}, "sites": [["K", "2i", 0.135, 0.2891, 0.2728], ["Al", "2i", 0.2171, 0.823, 0.1981], ["Si", "2i", 0.2325, 0.1901, 0.8303], ["Si", "2i", 0.3398, 0.5905, 0.8313], ["Si", "2i", 0.3507, 0.8196, 0.5912], ["O", "2i", 0.0174, 0.144, 0.8558], ["O", "2i", 0.2204, 0.6742, 0.9687], ["O", "2i", 0.241, 0.9744, 0.6901], ["O", "2i", 0.2511, 0.715, 0.3547], ["O", "2i", 0.2703, 0.3421, 0.7342], ["O", "2i", 0.2848, 0.6292, 0.6407], ["O", "2i", 0.4048, 0.069, 0.314], ["O", "2i", 0.4119, 0.3016, 0.0508]], "relaxed_in": "r²SCAN", "starting_structure": "a calculated one from the Materials Project"}, "ground_state": {"method": "r²SCAN", "program": "dft", "energy_above_hull_meV_per_atom": 0, "magnetic_order": "none"}, "run_times": {"this_property": ["HSE06 single point (26 atoms, 8 k-points): 15 s on 16 vCPUs (AMD EPYC).", "HSE06 DFPT permittivity and Born charges with their ground state (26 atoms, 8 k-points, further k-points of its own for the field's response): 84 s on 16 vCPUs (AMD EPYC).", "Together these used 26 vCPU-minutes."]}}